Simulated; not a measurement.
{"step": "CHCHCHC(CH)CHC* + O* → CCHCHC(CH)CHC* + OH*", "face": "Rh(111)", "about": "Part of a network of reactions for the thermal atomic layer deposition of Rh on itself. The slab was cut from the crystal at rev-vdW-DF2's lattice (a = 3.811 Å), and is 6.6 Å thick, with its lowest 50% of atoms held. In rev-vdW-DF2's tests of this slab with Cl, CO and an adatom, a finer k-mesh than the energies' moved an energy of adsorption by up to 0.01 eV (0.6%), a wider cell (where the site was the same) by 0.04 eV (2.1%), and more held layers by 0.06 eV (3.0%), where the percentages are of those energies' mean size. The clean slab has no moment in rev-vdW-DF2, but r²SCAN+rVV10 has a magnetic state that is 3 meV an atom lower, which isn't used.", "method": "Plane-wave PAW DFT in our DFT code. rev-vdW-DF2 made the structures and vibrations, from starts that learned potentials proposed, and r²SCAN+rVV10, optB88-vdW and RPBE are single points on those structures. optB88-vdW is close kin to rev-vdW-DF2, so their agreement shows little, and RPBE has no dispersion, so it binds large fragments too weakly. A star marks what is adsorbed. Each fragment is alone in its cell on a clean face, where a film that grows is crowded and rough. Energies are electronic, with no zero-point energy unless they say so. The slab is Rh64, with its lowest 32 atoms held, in a cell of 1.01 nm² by 22.5 Å, with a dipole correction. Its k-mesh is 2×2 shifted for structures and 3×3 shifted for energies, which are extrapolated from a Gaussian smearing of 0.2 eV. Each energy had a search for lower electronic states. rev-vdW-DF2's also tested for a magnet, and the other methods have spin only where it found one. Wavenumbers are with the slab held still, so by the reduced mass the stretch of a bond to one of its atoms is too low, by up to about half where that atom is much the lighter. Reactants and products are each at their lowest found, and apart, from runs that aren't among those timed here. Atoms count as bonded within 1.22 times the sum of their covalent radii plus 0.1 Å, and hollows of different stacking aren't told apart.", "search": "The learned potential PET-MAD began 18 scans and 40 guesses with the bonds half made, and refined the lowest, which it also tried at 24 other places. Another learned potential climbed from 32 copies of the lowest tops. DFT tried 3 of the lowest paths, and a lower one may exist. Moves between sites and conformers are taken to be faster than the step. One calculator jumped between all these structures, which is the likely cause of any warning on its trajectory's energy.", "known_errors": ["Against 15 barriers of small molecules on Ru, Rh, Ir and NiAl, derived from measurements (three are those of functionals that match molecular beams, one of them RPBE), the mean absolute error was 0.41 eV (46% of the mean size) in rev-vdW-DF2, 0.50 (55%) in r²SCAN+rVV10, 0.35 (39%) in optB88-vdW and 0.16 (18%) in RPBE. On average rev-vdW-DF2 put the 7 from the gas 0.56 eV (77%) too low, the 5 splittings on the surface 0.29 eV (31%) too low and the 3 recombinations 0.28 eV (22%) too high. In rev-vdW-DF2, 29 differences between them of over 0.2 eV (0.87 on average) were 58% off, and 86% had the right sign. So rev-vdW-DF2 missed our pass mark (0.2 eV and 25%, with differences under 50% off and 85% right in sign). RPBE met it. Trends between faces are barely tested. No measured case had a halogen, a precursor or a large ligand, or was on Mo or a silicide.", "A random 162 steps were searched again on PET-MAD alone, about three times as hard and from another seed. In rev-vdW-DF2 its top was over 0.1 eV lower (about 14% of a typical barrier) in 24, and that much higher in 11. Only 10 of the lower ones were converged saddles that lead to the products, and those were at most 0.5 eV lower.", "As a test of the program alone, VASP made r²SCAN+rVV10 single points on the same structures for 1099 steps of smaller fragments without spin. Its barriers differed from our DFT code's by a mean 0.004 eV (0.6% of their mean size), and by at most 0.03."], "outcome": "The top is a saddle that was converged on DFT's forces, with a negative curvature along its mode. DFT relaxations from its two sides gave the structures before and after it. Those could stop at 0.05 eV/Å, so either may be a shelf and no true minimum.", "top_above_the_reactants_eV": {"rev-vdW-DF2": 1.46, "r²SCAN+rVV10": 1.54, "optB88-vdW": 1.51, "RPBE": 1.5, "range": "0.08 eV, 5% of their mean size (0.08 eV without RPBE)"}, "reaction_energy_eV": {"rev-vdW-DF2": 0.15, "r²SCAN+rVV10": 0.08, "optB88-vdW": 0.18, "RPBE": 0.2, "range": "0.12 eV, 79% of their mean size (0.10 eV without RPBE)", "signs": "agree"}, "rates": {"about": "By transition-state theory, at kT/h over the highest in free energy of the top and the two sides, with no tunnelling, diffusion or count of equivalent paths. Where two fragments meet, a constant is per site, and is to be multiplied by both coverages. The adsorbate's atoms vibrate harmonically on a rigid slab, with imaginary modes and those under 50 cm⁻¹ raised to that, which understates the entropy of what is loosely bound.", "°C": [200, 300, 400], "forward": {"rev-vdW-DF2_zero_point_change_to_the_top_eV": -0.16, "rev-vdW-DF2_prefactor_over_the_top_at_300_°C_per_s": "1.3e+13", "log10_rate_constant_per_s": {"rev-vdW-DF2": [-0.8, 1.7, 3.4], "r²SCAN+rVV10": [-1.7, 1.0, 2.8], "optB88-vdW": [-1.4, 1.2, 3.0], "RPBE": [-1.3, 1.3, 3.1], "range": [0.9, 0.7, 0.6], "range_without_RPBE": [0.9, 0.7, 0.6]}}, "backward": {"rev-vdW-DF2_zero_point_change_to_the_top_eV": -0.14, "rev-vdW-DF2_prefactor_over_the_top_at_300_°C_per_s": "5.4e+12", "log10_rate_constant_per_s": {"rev-vdW-DF2": [0.2, 2.4, 4.0], "r²SCAN+rVV10": [-1.4, 1.1, 2.9], "optB88-vdW": [0.0, 2.3, 3.8], "RPBE": [0.3, 2.5, 4.0], "range": [1.7, 1.4, 1.1], "range_without_RPBE": [1.6, 1.3, 1.1]}}}, "in_rev-vdW-DF2": {"apart": {"CHCHCHC(CH)CHC*": "C to 3 Rh (×2); C to 1 Rh (×4); C to 2 Rh", "O*": "O to 3 Rh", "CCHCHC(CH)CHC*": "C to 3 Rh (×2); C to 1 Rh (×4); C to 2 Rh", "OH*": "O to 3 Rh"}, "along_the_path": {"before": {"eV_against_the_top_on_the_structures_mesh": -1.31, "parting_C11–H12_Å": 1.1, "forming_H12–O13_Å": 2.49, "bonded": "C to 3 Rh; C to 1 Rh (×4); C to 2 Rh (×2); O to 3 Rh"}, "top": {"eV_against_the_top_on_the_structures_mesh": 0.0, "parting_C11–H12_Å": 1.44, "forming_H12–O13_Å": 1.28, "bonded": "C to 3 Rh (×2); C to 1 Rh (×4); C to 2 Rh; O to 3 Rh"}, "after": {"eV_against_the_top_on_the_structures_mesh": -1.08, "parting_C11–H12_Å": 2.9, "forming_H12–O13_Å": 0.98, "bonded": "C to 3 Rh (×2); C to 1 Rh (×4); C to 2 Rh; O to 2 Rh"}}, "at_the_top": {"bonds_to_the_slab_Å": {"C1–Rh(s)": [1.98, 2.02, 2.02], "C2–Rh(s)": [2.28], "C4–Rh(s)": [2.17], "C5–Rh(s)": [2.02, 2.03], "C7–Rh(s)": [2.21], "C9–Rh(s)": [2.19], "C11–Rh(s)": [1.99, 2.16, 2.2], "O13–Rh(s)": [2.01, 2.16, 2.27]}, "own_bonds_Å": {"C1–C2": 1.43, "C2–C4": 1.5, "C4–C5": 1.48, "C4–C7": 1.44, "C7–C9": 1.48, "C9–C11": 1.43}, "bader_charge_e": -1.39, "bader_charges_e": {"C1": -0.34, "C2": -0.05, "C4": -0.05, "C5": -0.19, "C7": -0.06, "C9": -0.06, "C11": -0.43, "O13": -0.86}, "work_function_eV": {"clean": 5.43, "with_it": 4.63}, "d_band_centre_of_the_bonded_atoms_when_clean_eV": -1.77, "largest_move_of_a_slab_atom_Å": 0.19, "wavenumbers_cm-1": "1721i 187 220 258 277 312 331 353 398 414 447 455 495 508 518 543 585 615 691 745 775 788 833 861 924 968 1060 1089 1116 1136 1223 1256 1288 1325 1369 2955 3020 3050 3056", "structure_Å": "C1 0.00 0.00 1.34; C2 0.75 -0.91 2.15; H3 0.34 -1.56 2.92; C4 2.22 -0.64 2.03; C5 2.50 0.75 1.62; H6 2.51 1.53 2.40; C7 3.31 -1.55 2.25; H8 3.13 -2.50 2.76; C9 4.74 -1.13 2.17; H10 5.43 -1.62 2.86; C11 5.13 0.06 1.48; H12 5.85 1.25 1.86; O13 6.43 2.34 1.50; Rh(s) -0.01 -1.61 0.11; Rh(s) -1.40 0.77 0.18; Rh(s) 1.25 0.92 0.05; Rh(s) 2.66 -1.60 0.14; Rh(s) 3.89 0.84 0.14; Rh(s) 5.33 -1.59 0.11; Rh(s) 6.70 0.72 0.09; Rh(s) 8.01 3.09 0.06; Rh(s) 5.29 3.15 0.06"}}, "run_times": ["a search for a fragment's poses with the learned potential PET-MAD (76 atoms): 555 s on 16 vCPUs (AMD EPYC).", "a search for a step's saddles with the learned potential PET-MAD (77 atoms): 1,420 s on 16 vCPUs (AMD EPYC).", "rev-vdW-DF2 search for a saddle and its ends in our DFT code, with the learned potential PET-MAD choosing the steps, 2 runs (77 atoms): 469 to 478 s each on 16 vCPUs (AMD EPYC, Intel Xeon).", "rev-vdW-DF2 relaxation of a slab in our DFT code (64 atoms): 27 s on 16 vCPUs (AMD EPYC).", "rev-vdW-DF2 single point on a slab in our DFT code, with a search for lower electronic states, 3 runs (64 to 77 atoms): 21 to 291 s each on 16 vCPUs (AMD EPYC).", "r²SCAN+rVV10 single point on a slab in our DFT code, with a search for lower electronic states, 2 runs (64 to 77 atoms): 103 to 138 s each on 16 vCPUs (AMD EPYC).", "optB88-vdW single point on a slab in our DFT code, with a search for lower electronic states, 2 runs (64 to 77 atoms): 43 to 132 s each on 16 vCPUs (AMD EPYC, Intel Xeon).", "RPBE single point on a slab in our DFT code, with a search for lower electronic states, 2 runs (64 to 77 atoms): 26 to 41 s each on 16 vCPUs (AMD EPYC).", "searches for saddles and their ends with a learned potential, and not DFT (77 atoms): 12 s on one shared H100.", "rev-vdW-DF2 force constants of an adsorbate by finite differences in our DFT code, 3 runs (77 atoms): 547 to 1,092 s each on 16 vCPUs (Intel Xeon)."]}